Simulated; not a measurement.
{"formula": "RaSrBiAt", "space_group": "R3m", "property": "refractive index and optical absorption", "method": {"name": "r²SCAN with spin–orbit coupling, by independent particles, with the shift that would give HSE06's gap without the coupling, and without excitons, local fields or phonons", "program": "dft", "known_error": "In our tests it missed 15 measured gaps of compounds of Tl, Pb or Bi by 0.4 eV on average, mostly too low, and eight refractive indices were 4% too high."}, "notes": ["Each transition is smeared by 0.1 eV, which limits how well an onset is placed.", "The remaining notes are on the crystal's structure and ground state.", "Nearly all the compounds of At and Ra from which the hull is built are copies of like elements' compounds, so a missing competing phase is likelier than usual.", "Spin–orbit coupling, left out unless a result names it, is strong in At. In our r²SCAN tests it raised four astatides' formation energies by 0.2 eV per At atom, lowered KAtF₄'s by as much, and narrowed the astatides' gaps by up to 0.9 eV.", "The ground state's two gaps alone don't show whether spin–orbit coupling has inverted the bands.", "Without spin–orbit coupling, the gap in r²SCAN+rVV10 of a compound of Pb, Bi or Po can be far wider than the real one, as it is in PbTe and Bi₂Te₃.", "With spin–orbit coupling a gap in r²SCAN+rVV10 is usually too narrow, unless the bands are inverted, so it needn't be nearer the real one than the gap without."], "structure": {"cell": {"a": 5.093, "c": 24.869}, "sites": [["Ra", "3a", 0, 0, 0], ["Sr", "3a", 0, 0, 0.4756], ["Bi", "3a", 0, 0, 0.7454], ["At", "3a", 0, 0, 0.2321]], "relaxed_in": "r²SCAN+rVV10", "starting_structure": "a guess, made by putting other elements into another crystal's structure, with its cell estimated from like compounds, by learned potentials and a fit to DFT's volumes"}, "values": {"refractive_index_at_long_wavelengths": 2.77, "electronic_permittivity": 7.68, "refractive_index_at_589_nm": 2.92, "refractive_index_at_589_nm_by_polarisation": {"across c": 2.77, "along c": 3.19}, "birefringence_at_long_wavelengths": 0.048, "birefringence_at_589_nm": 0.416, "abbe_number": null, "onset_of_direct_absorption_at_1_per_μm_eV": 0.92, "onset_above_band_gap_eV": 0.21, "onset_of_direct_absorption_at_10_per_μm_eV": 1.73, "direct_absorption_at_589_nm_per_μm": 15, "efficiency_of_an_ideal_solar_cell_0.5_μm_thick_by_direct_absorption_percent": 20.3}, "ground_state": {"method": "r²SCAN+rVV10", "program": "dft", "energy_above_hull_meV_per_atom": 18, "magnetic_order": "none"}, "notes_on_the_results": {"notes": ["Every transition is moved up by 0.06 eV, which without the coupling would make the least direct gap 1.19 eV, as in HSE06. The coupling narrows r²SCAN's least direct gap by 0.48 eV, to 0.65 eV, which the shift makes 0.71 eV. It narrows r²SCAN's band gap by 0.48 eV, and the same change turns the 1.19 eV in HSE06 into 0.71 eV.", "Some polarisation reaches 1 per μm at 0.84 eV, and at 1.13 eV all of them do, a spread of 0.29 eV. By axis, it is first reached at 0.84 eV across c and 1.13 eV along c.", "Up to 8 eV, the mean ε₂, smoothed by 0.1 eV, has peaks of 6.6 at 3.2 eV, 7.3 at 4.2 eV and 6.2 at 5.5 eV.", "Light of 589 nm lies above the direct gap, so the index there is the real part of a complex one, which we haven't tested and which can change fast with the wavelength. The mean index doesn't rise from 656 nm to 486, where it is 3.00 and 2.86, so it has no Abbe number.", "Sunlight (AM1.5G) offers 60.2 mA/cm² above the band gap of 0.71 eV, of which a film 500 nm thick on a mirror, with no reflection at its front, absorbs 51.3. With only the radiative loss of a perfect absorber with that gap, a film's efficiency would be 20.3%.", "Without the coupling, by the same functional and shift, absorption would reach 1 per μm at 1.30 eV, which is 0.11 eV above its band gap of 1.19 eV; the spread between polarisations would be 0.42 eV; at 589 nm the absorption would be 15 per μm and the index 3.05; a film's efficiency would be 29.7%."]}, "run_times": {"this_property": ["r²SCAN single point, 2 runs (4 atoms): 5 s (49 k-points) and 12 s (242 k-points) on 4 vCPUs (Intel Xeon).", "r²SCAN single point with band energies, 2 runs (4 atoms, 49 k-points): 5 s (bands at 3 k-points) and 9 s (bands at 35 k-points) on 4 vCPUs (Intel Xeon).", "HSE06 single point with band energies (4 atoms, 108 k-points, bands at 3 k-points): 44 s on 16 vCPUs (Intel Xeon).", "r²SCAN+SOC single point with band energies (4 atoms, 49 k-points, with a search for the band edges over many further k-points): 31 s on 16 vCPUs (Intel Xeon).", "r²SCAN+SOC single point with independent-particle optics (4 atoms, 108 k-points, 6,912-point k-mesh for the optics, 82 empty bands): 35 min on 16 vCPUs (Intel Xeon).", "r²SCAN single point with independent-particle optics (4 atoms, 108 k-points, 6,912-point k-mesh for the optics, 41 empty bands): 3.3 min on 16 vCPUs (Intel Xeon).", "r²SCAN single point with independent-particle optics (4 atoms, 108 k-points, 41 empty bands, k·p interpolation between the k-points): 8.9 min on 4 vCPUs (Intel Xeon).", "Together these used 11 vCPU-hours."]}}